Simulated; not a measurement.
{"formula": "Ge3As2P", "space_group": "C2/m", "property": "one free layer's structure and bands, and the energy to peel it off the crystal", "method": {"name": "r²SCAN+rVV10, with HSE06 for the gap that is marked so", "program": "dft", "known_error": "In our tests its exfoliation energies lay within the wide scatter of measurements for three crystals and 35% under the one measurement for a fourth, the gaps of 11 monolayers were on average a fifth narrower than tunnelling spectra give on a substrate (which itself narrows them), and the ionisation energies of three dichalcogenides were within 0.15 eV of the usual values on a substrate, so that with the narrow gaps their affinities came out 0.4 to 0.6 eV too large, while wide-gap BN's ionisation energy was 1.5 eV too small. Those tests were all without HSE06."}, "notes": ["Here k is in the reciprocal vectors of the layer's cell.", "The layer's values leave out spin–orbit coupling.", "The layer was relaxed with about 14 Å of vacuum between its images, keeping its symmetry, and wasn't tested for distortions or unstable vibrations. Its cell is converged to about 0.3% by its stress, with any steps made between relaxations in fixed cells.", "The space group and the ground state are the bulk crystal's, as are the sizes of the errors in the later notes, though their warnings about the method hold for the layer too."], "caution": "Some of these results are doubtful; see the notes after them.", "structure": {"free_layer": {"layer_group_in_its_standard_setting": "c2/m11", "cell": {"a": 3.701, "b": 10.955, "gamma": 99.72}, "columns": ["element", "x", "y", "height_Å"], "atoms": [["Ge", 0.6833, 0.3667, -1.341], ["Ge", 0.3193, 0.6387, -1.113], ["Ge", 0.0545, 0.109, -0.308], ["Ge", 0.9455, 0.891, 0.308], ["Ge", 0.6807, 0.3614, 1.113], ["Ge", 0.3167, 0.6333, 1.341], ["As", 0.5731, 0.1463, -1.852], ["As", 0.8857, 0.7713, -1.797], ["As", 0.1143, 0.2287, 1.797], ["As", 0.4269, 0.8537, 1.852], ["P", 0.2296, 0.4592, -2.412], ["P", 0.7704, 0.5409, 2.412]], "relaxed_in": "r²SCAN+rVV10"}, "bulk_crystal": {"cell": {"a": 15.849, "b": 3.729, "c": 9.532, "beta": 103.24}, "sites": [["Ge", "4i", 0.0681, 0, 0.0917], ["Ge", "4i", 0.2554, 0, 0.7089], ["Ge", "4i", 0.3701, 0, 0.5746], ["As", "4i", 0.0331, 0, 0.3329], ["As", "4i", 0.3419, 0, 0.9564], ["P", "4i", 0.339, 0, 0.3229]], "relaxed_in": "r²SCAN+rVV10", "starting_structure": "a calculated one from the Open Quantum Materials Database"}}, "values": {"exfoliation_energy_meV_per_Å2": 19.0, "exfoliation_energy_meV_per_atom": 65, "layer_band_gap_eV": 1.89, "layer_gap_is_direct": null, "layer_least_direct_gap_eV": 1.97, "layer_least_direct_gap_at": "a point near k = (0, 0.42)", "layer_band_gap_hse06_eV": 2.31, "layer_ionisation_energy_eV": 5.69, "layer_electron_affinity_eV": 3.79, "layer_magnetic_order": "none", "layer_thickness_between_outermost_nuclei_Å": 4.82, "layer_strain_when_freed_percent": {"least": -1.0, "greatest": -0.8}, "layer_spacing_in_the_crystal_Å": 6.74, "shortest_contact_between_layers_Å": 3.5}, "ground_state": {"method": "r²SCAN+rVV10", "program": "dft", "energy_above_hull_meV_per_atom": 1, "magnetic_order": "none"}, "notes_on_the_results": {"notes": ["The layer's gap comes out indirect, with its valence top at a point near k = (0.07, 0.36) and its conduction bottom at a point near k = (0.41, −0.21), but by under 0.1 eV, too little for the method to settle.", "In HSE06, by the DFT code, at the same positions and without spin–orbit coupling, the layer's gap is 2.31 eV, direct or nearly so. The crystal's gap in HSE06 is 0.99 eV.", "The shortest contact between the crystal's layers is As–P, which may be partly a chemical bond, unlike those in the van der Waals crystals of our tests.", "The remaining notes are on the crystal's structure and ground state.", "At its size, the gap in r²SCAN+rVV10 is typically 20 to 40% too narrow, by our tests, and can be under half the real one."]}, "run_times": {"this_property": ["r²SCAN+rVV10 single point, 11 runs (12 atoms, 162 k-points): 8 to 14 s each on 16 vCPUs (AMD EPYC), summing to 1.8 min.", "r²SCAN+rVV10 single point, 2 runs (12 atoms, cell with vacuum): 14 s (18 k-points) and 21 s (27 k-points) on 4 vCPUs (AMD EPYC).", "r²SCAN+rVV10 relaxation in a fixed cell, 4 runs (12 atoms, 27 k-points, cell with vacuum): from 12 s (4 steps) to 14 s (6 steps) on 16 vCPUs (AMD EPYC), summing to 51 s.", "r²SCAN+rVV10 single point with band energies, 5 runs (12 atoms, 18 k-points, cell with vacuum): from 8 s (bands at 11 k-points) to 14 s (bands at 37 k-points) on 16 vCPUs (AMD EPYC), summing to 59 s.", "HSE06 single point with band energies (12 atoms, 12 k-points, bands at 5 k-points): 30 s on 32 vCPUs (AMD EPYC).", "HSE06 single point with band energies (12 atoms, 60 k-points, bands at 3 k-points): 28 s on 16 vCPUs (AMD EPYC).", "Together these used 84 vCPU-minutes."]}}